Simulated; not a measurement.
{"material": "amorphous SiO₂/largely crystalline HfO₂ with an oxide layer of 50% La and 50% Pm", "family": "dipole layers between amorphous silica and largely crystalline hafnia", "design": {"dopant": "La", "codopant": "Pm", "share": 50}, "added_cations_1e14_per_cm2": {"La": 3.63, "Pm": 3.63}, "method": "Learned potentials made this structure. NEP89 quenched the two films, and PET-MAD relaxed them, and then, with every mass set to 25 u, melted the middle of the stack at 5000 K, held it at 3200 K for 4.5 ps, cooled it to 1400 K in 9 ps and then to 100 K, and relaxed it. r²SCAN in our DFT code at 500 eV (PAW, Γ point, dipole correction) then relaxed it for up to 12 steps, towards 0.12 eV/Å. Atoms tagged 0 stayed where the potentials put them, and those tagged 2 moved as one body. The undoped stacks' and crystalline oxides' values were calculated beforehand in our DFT code, with the same PAW files. A threshold shift is the vacuum step of a blank, which is the same stack with a layer of HfO₂, less this stack's. The learned potential is poor for open 4f shells, so it melted La in place of Pm, and only the DFT relaxation tells the two apart. There Pm is trivalent, with its 4f electrons held in the core, so their levels are left out of the gap.", "check_against_measurements": "This method missed its check: for six elements, differences between mean shifts were 0.32 V off, where 0.25 was allowed and predicting no change gives 0.44. That supports a large change's direction, and not its size. The other quantities are unchecked. No measured shift was compared for Pm.", "limits": "There is no silicon channel, gate metal or fixed charge, and the layer was put at the interface by hand. The potentials have no explicit long-range electrostatics. PET-MAD's energies favour large dipoles more than r²SCAN's do, so it probably exaggerates differences between layers. The slab's free faces can set its gap. The melt's height is fixed by an assumed volume for each oxide, which the added thickness mostly repeats.", "note": "This is one small glass. Its step scatters from glass to glass by 0.6 to 1.2 V, depending on the layer, so only the mean of many is a prediction. A state's shares are as our DFT code divides it among the atoms, and another division would give other shares.", "caution": "Some of these results are doubtful; see the notes after them.", "zero_of_the_shifts": "The blank only adds HfO₂ to HfO₂, which should shift nothing, yet its vacuum step lies 0.26 ± 0.05 V from that of the stack with no layer, for an unknown cause. So the zero of these shifts is unsure by about that much, and those from the blank were mostly more negative than the measured ones.", "threshold_shift_of_all_cells_V": {"mean": -0.675, "standard_error": 0.064, "cells": 128, "mean_from_the_stack_with_no_layer": -0.411}, "r2SCAN": {"vacuum_step_hafnia_less_silica_eV": -0.582, "slab_gap_eV": 4.125, "highest_filled_state_shares": {"Si": 0.0, "O": 0.94, "Hf": 0.02, "La": 0.02, "Pm": 0.01}, "lowest_empty_state_shares": {"Si": 0.03, "O": 0.53, "Hf": 0.18, "La": 0.15, "Pm": 0.12}, "threshold_shift_V": -1.271, "largest_force_left_eV_per_angstrom": 0.785, "dopants": {"La": {"effective_coordination_number": 4.96, "oxygen_bond_angstrom": 2.417, "share_of_its_oxygens_on_Si": 0.53, "share_of_its_oxygens_on_Hf": 0.47}, "Pm": {"effective_coordination_number": 5.35, "oxygen_bond_angstrom": 2.363, "share_of_its_oxygens_on_Si": 0.38, "share_of_its_oxygens_on_Hf": 0.62}}, "Si_O_Si_bridges": 42, "oxygens_on_one_Si": 12, "O_O_bonds": 0}, "structure_from_the_learned_potentials": {"cell_angstrom": [10.5, 10.5, 29.0], "elements": "Si Si Si O O O O O Si O O O O O O O O O Si O Si O O O Si O O O O O Si O Si O O Si Si O Si Si Si O O O Si O O O Si O O Si O Si Si O O O O O O O O Si O O O Si Si O Si Si Hf O O Hf Hf O Hf O O O O O O Hf O Hf O Hf Hf O O Hf Hf O O O O Hf O O Hf O O O O Hf Hf Hf O Hf O O O O O Hf O O O O O Hf O Hf Hf O Hf O O O Hf O Hf O O O O O Hf O O O La O O O O O O La Pm O O Pm La O O Pm La O Pm O", "tags": "10100011001001011011010010101011010110001111011001101101000110010101100012212221222112122222121212221112112111221111212111212122111122222121112111111111111111111111", "positions_angstrom": [[5.11, 9.384, 10.427], [5.356, 6.507, 5.686], [5.548, 1.55, 9.018], [4.18, 5.397, 5.525], [1.628, 4.806, 5.454], [1.114, 8.47, 7.62], [5.109, 2.346, 10.385], [5.693, 9.115, 11.89], [8.049, 5.33, 5.898], [6.78, 2.412, 8.351], [9.996, 10.121, 14.908], [6.089, 2.103, 5.834], [2.906, 4.525, 7.749], [4.967, 1.361, 12.851], [0.042, 10.028, 5.822], [9.627, 1.448, 10.125], [8.085, 9.054, 17.955], [6.75, 5.894, 5.093], [2.884, 5.599, 9.02], [3.873, 5.291, 10.277], [1.043, 8.726, 6.028], [5.552, 8.008, 9.594], [2.514, 9.02, 5.469], [9.442, 9.755, 8.154], [0.507, 1.726, 9.337], [4.476, 9.098, 7.372], [3.512, 9.52, 10.239], [7.927, 3.803, 6.406], [5.914, 7.84, 16.137], [8.487, 1.21, 6.603], [0.3, 4.63, 10.201], [2.026, 10.101, 12.314], [0.017, 8.71, 8.778], [0.12, 4.5, 11.801], [3.513, 2.834, 5.812], [8.757, 10.297, 13.933], [8.723, 0.593, 11.172], [0.571, 7.324, 5.368], [4.574, 1.642, 6.186], [4.758, 7.742, 8.206], [5.957, 2.05, 11.79], [9.32, 4.979, 9.546], [5.826, 0.037, 9.535], [3.324, 3.727, 16.783], [0.358, 5.767, 5.807], [0.878, 3.265, 9.586], [1.758, 0.971, 10.078], [5.62, 6.753, 7.269], [9.351, 6.058, 8.332], [1.413, 5.722, 9.743], [8.275, 5.517, 12.484], [4.083, 9.208, 5.792], [3.296, 6.888, 12.469], [9.87, 5.318, 13.046], [9.804, 0.37, 7.026], [9.559, 7.44, 9.148], [4.896, 7.964, 5.067], [0.142, 5.61, 7.427], [4.504, 1.344, 7.79], [8.626, 9.577, 10.704], [5.702, 5.844, 12.138], [0.369, 1.413, 7.73], [4.37, 0.25, 5.368], [4.008, 5.564, 11.922], [9.456, 5.36, 5.071], [0.859, 9.05, 10.11], [3.315, 7.041, 8.373], [2.038, 9.977, 10.724], [6.787, 4.895, 12.895], [8.207, 6.273, 7.218], [3.06, 4.377, 6.126], [7.349, 2.369, 6.815], [6.403, 7.919, 18.127], [9.925, 5.222, 23.877], [6.428, 8.029, 23.932], [8.208, 10.181, 19.698], [1.178, 9.18, 23.501], [9.927, 10.472, 23.878], [8.176, 3.93, 23.506], [4.598, 9.219, 18.174], [1.177, 7.711, 22.111], [1.175, 5.186, 21.919], [2.926, 5.223, 23.872], [8.62, 3.64, 18.881], [9.894, 9.017, 19.971], [2.927, 1.347, 22.402], [9.945, 1.162, 20.283], [8.179, 9.18, 23.506], [6.424, 2.78, 23.933], [6.426, 1.344, 22.408], [1.176, 3.931, 23.5], [8.174, 2.459, 22.119], [1.094, 3.244, 18.714], [2.928, 6.597, 22.402], [8.047, 5.371, 19.748], [4.685, 10.436, 21.92], [1.899, 8.678, 18.716], [2.928, 8.033, 23.928], [4.682, 5.187, 21.921], [4.677, 3.93, 23.503], [2.922, 6.653, 15.854], [2.846, 6.42, 20.29], [1.091, 10.132, 19.747], [8.177, 7.71, 22.116], [8.077, 1.17, 18.219], [7.918, 6.452, 18.103], [8.176, 5.183, 21.922], [3.122, 8.401, 16.919], [1.362, 5.136, 19.705], [0.922, 0.546, 16.06], [4.679, 7.711, 22.114], [9.924, 1.344, 22.405], [3.623, 9.322, 15.16], [6.225, 4.136, 19.701], [0.107, 0.22, 18.013], [6.412, 6.564, 20.303], [8.176, 10.434, 21.923], [6.686, 2.574, 18.584], [6.426, 5.221, 23.88], [0.933, 5.8, 17.872], [4.911, 1.586, 18.418], [4.829, 6.403, 18.108], [1.175, 10.436, 21.918], [9.903, 2.142, 18.472], [9.93, 8.032, 23.929], [4.858, 10.494, 19.738], [4.68, 9.18, 23.503], [1.174, 2.459, 22.111], [3.088, 2.437, 18.302], [6.517, 1.18, 20.294], [6.445, 9.183, 19.881], [9.975, 6.034, 20.185], [6.428, 6.594, 22.406], [4.677, 2.461, 22.113], [9.926, 6.595, 22.404], [6.427, 10.47, 23.881], [2.928, 10.473, 23.871], [2.452, 0.897, 17.293], [2.925, 2.783, 23.926], [6.546, 3.375, 16.774], [4.639, 5.45, 19.846], [2.902, 0.842, 20.121], [9.927, 2.782, 23.93], [7.545, 0.673, 14.625], [1.878, 8.119, 13.814], [1.289, 8.932, 16.192], [9.369, 0.675, 12.666], [7.256, 1.227, 11.322], [0.016, 6.758, 13.237], [8.013, 8.915, 13.474], [3.596, 4.226, 12.738], [5.001, 5.42, 16.032], [1.27, 4.363, 16.069], [9.884, 4.39, 14.362], [6.685, 3.377, 12.386], [7.7, 7.801, 11.477], [2.69, 2.058, 12.792], [6.725, 4.848, 14.479], [3.259, 3.989, 19.678], [10.108, 7.878, 17.881], [5.72, 9.519, 14.404], [1.725, 1.867, 14.711], [8.087, 2.875, 15.228], [10.17, 2.363, 16.444]]}, "structure_after_r2SCAN": {"cell_angstrom": [10.5, 10.5, 29.0], "elements": "Si Si Si O O O O O Si O O O O O O O O O Si O Si O O O Si O O O O O Si O Si O O Si Si O Si Si Si O O O Si O O O Si O O Si O Si Si O O O O O O O O Si O O O Si Si O Si Si Hf O O Hf Hf O Hf O O O O O O Hf O Hf O Hf Hf O O Hf Hf O O O O Hf O O Hf O O O O Hf Hf Hf O Hf O O O O O Hf O O O O O Hf O Hf Hf O Hf O O O Hf O Hf O O O O O Hf O O O La O O O O O O La Pm O O Pm La O O Pm La O Pm O", "tags": "10100011001001011011010010101011010110001111011001101101000110010101100012212221222112122222121212221112112111221111212111212122111122222121112111111111111111111111", "positions_angstrom": [[5.144, 9.4, 10.398], [5.356, 6.507, 5.686], [5.564, 1.512, 8.99], [4.18, 5.397, 5.525], [1.628, 4.806, 5.454], [1.114, 8.47, 7.62], [5.013, 2.289, 10.313], [5.675, 9.225, 11.895], [8.049, 5.33, 5.898], [6.78, 2.412, 8.351], [9.796, 10.591, 14.953], [6.089, 2.103, 5.834], [2.906, 4.525, 7.749], [4.945, 1.564, 12.81], [0.042, 10.028, 5.822], [9.581, 1.541, 10.027], [7.971, 9.494, 17.529], [6.75, 5.894, 5.093], [2.871, 5.607, 8.995], [3.838, 5.224, 10.242], [1.043, 8.726, 6.028], [5.524, 8.007, 9.596], [2.514, 9.02, 5.469], [9.442, 9.755, 8.154], [0.505, 1.784, 9.317], [4.476, 9.098, 7.372], [3.554, 9.619, 10.164], [7.927, 3.803, 6.406], [5.814, 8.206, 15.792], [8.487, 1.21, 6.603], [0.307, 4.699, 10.175], [2.082, 10.198, 12.245], [0.017, 8.71, 8.778], [0.159, 4.734, 11.784], [3.513, 2.834, 5.812], [8.634, 10.818, 13.916], [8.708, 0.707, 11.111], [0.571, 7.324, 5.368], [4.574, 1.642, 6.186], [4.758, 7.742, 8.206], [5.928, 2.157, 11.686], [9.33, 4.937, 9.498], [5.91, 0.014, 9.481], [3.2, 4.024, 16.4], [0.358, 5.767, 5.807], [0.918, 3.303, 9.663], [1.75, 1.02, 10.037], [5.62, 6.753, 7.269], [9.351, 6.058, 8.332], [1.403, 5.781, 9.688], [8.215, 5.654, 12.113], [4.083, 9.208, 5.792], [3.161, 7.036, 12.202], [9.753, 5.668, 12.808], [9.804, 0.37, 7.026], [9.585, 7.432, 9.144], [4.896, 7.964, 5.067], [0.142, 5.61, 7.427], [4.504, 1.344, 7.79], [8.658, 9.669, 10.727], [5.634, 6.091, 11.975], [0.369, 1.413, 7.73], [4.37, 0.25, 5.368], [3.975, 5.721, 11.823], [9.456, 5.36, 5.071], [0.892, 9.082, 10.084], [3.315, 7.041, 8.373], [2.078, 10.03, 10.656], [6.742, 5.071, 12.572], [8.207, 6.273, 7.218], [3.06, 4.377, 6.126], [7.349, 2.369, 6.815], [6.364, 8.326, 17.779], [9.903, 5.73, 23.423], [6.406, 8.536, 23.478], [8.23, 10.667, 19.218], [1.157, 9.688, 23.048], [9.905, 10.98, 23.424], [8.154, 4.437, 23.052], [4.499, 9.54, 17.86], [1.155, 8.218, 21.657], [1.153, 5.693, 21.465], [2.904, 5.73, 23.419], [8.563, 4.103, 18.326], [9.866, 9.526, 19.597], [2.905, 1.854, 21.949], [9.951, 1.69, 19.823], [8.157, 9.687, 23.052], [6.402, 3.287, 23.479], [6.404, 1.851, 21.954], [1.154, 4.438, 23.047], [8.152, 2.966, 21.666], [0.99, 3.867, 18.276], [2.906, 7.104, 21.949], [8.021, 5.789, 19.284], [4.663, 10.943, 21.466], [1.845, 9.088, 18.409], [2.906, 8.54, 23.474], [4.66, 5.694, 21.467], [4.655, 4.437, 23.049], [2.764, 6.815, 15.351], [2.848, 6.903, 19.858], [1.122, 10.706, 19.232], [8.156, 8.217, 21.663], [8.006, 1.703, 17.713], [7.917, 6.889, 17.667], [8.154, 5.69, 21.469], [3.04, 8.424, 16.783], [1.32, 5.659, 19.318], [1.004, 0.609, 15.811], [4.658, 8.218, 21.661], [9.903, 1.851, 21.952], [3.393, 9.633, 15.169], [6.201, 4.6, 19.33], [-0.222, 0.489, 17.597], [6.348, 7.06, 19.763], [8.154, 10.941, 21.469], [6.586, 3.021, 18.207], [6.404, 5.728, 23.426], [1.041, 6.468, 17.511], [4.815, 1.982, 17.951], [4.522, 6.843, 17.614], [1.153, 10.943, 21.465], [9.875, 2.576, 17.977], [9.908, 8.539, 23.475], [4.834, 10.919, 19.328], [4.659, 9.688, 23.05], [1.153, 2.966, 21.658], [3.011, 2.913, 18.034], [6.47, 1.663, 19.844], [6.443, 9.678, 19.473], [9.93, 6.521, 19.719], [6.406, 7.101, 21.953], [4.656, 2.968, 21.66], [9.904, 7.102, 21.951], [6.405, 10.978, 23.428], [2.906, 10.98, 23.418], [1.988, 1.27, 17.524], [2.903, 3.29, 23.473], [6.318, 3.864, 16.438], [4.599, 5.908, 19.403], [2.931, 1.376, 19.804], [9.905, 3.289, 23.476], [7.476, 1.346, 14.423], [1.79, 8.226, 13.614], [1.128, 9.017, 15.935], [9.393, 0.922, 12.571], [7.23, 1.319, 11.286], [-0.405, 7.23, 12.761], [7.862, 9.42, 13.607], [3.658, 4.466, 12.798], [4.868, 5.62, 15.524], [1.163, 4.87, 15.915], [9.834, 4.988, 14.252], [6.56, 3.597, 12.016], [7.788, 8.078, 11.841], [2.674, 2.26, 12.57], [6.781, 5.081, 14.158], [3.212, 4.434, 19.331], [10.018, 8.356, 17.627], [5.531, 10.002, 14.34], [1.835, 1.838, 14.465], [8.109, 3.404, 15.156], [10.226, 2.875, 16.038]]}, "notes_on_the_results": {"known_limit": "Where our DFT code holds a lanthanide's 4f shell in the core, it uses pslibrary's PAW files with an added f projector. That projector was set by agreement with VASP, so a repeat in VASP isn't wholly independent. "}, "run_times": ["melt and quench of 2 cells with the learned potential PET-MAD, 64 runs (164 atoms): 2,078 to 4,706 s each on 4 vCPUs (AMD EPYC, Intel Xeon).", "r²SCAN relaxation in our DFT code, 128 runs (164 atoms): 149 to 1,070 s each on 16 vCPUs (AMD EPYC, Intel Xeon).", "HSE06 single point in our DFT code, 4 runs (164 atoms): 526 to 915 s each on 16 vCPUs (AMD EPYC, Intel Xeon)."]}